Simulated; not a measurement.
{"formula": "In4CrCl6", "space_group": "P4/mnc", "property": "orbital make-up of the electronic states", "method": {"name": "r²SCAN+U+rVV10 (U = 1 eV on Cr), with Löwdin's projections of the states", "program": "our DFT code", "known_error": "In our tests on eleven compounds of Cr to Ni, VASP's U, which acts on other orbitals than our DFT code's, gave the d states 1 to 9 points more of the valence edge, in one made the lowest empty state another band's, and moved the d states' centre up by up to 0.4 eV and the anion's p down by up to 0.6 in the five where those were compared, while another choice of orbitals often changes a share by 10 to 60% of itself."}, "notes": ["Our DFT code projects the states on free atoms' orbitals, made orthogonal by Löwdin's method, and our own script averages over energy, so counts and shares are approximate.", "A shell's centre is the mean energy of the middle 80% of its filled states, over all its element's atoms, and its marks are the means around their 10% and 90% points. Its count includes its share of the bonds, so a formally empty shell has one too.", "Energies are from the valence-band top, and states are counted down to −17 eV. A shell may have gaps between its marks, so its centre is a mean and needn't be a level. Weight in a distant band can pull a mark far out, and the centre too.", "The U lowers the filled states of the shell that it acts on and raises the empty ones, so these figures depend on its size.", "The shares of the highest filled and the lowest empty state are means over any states that are degenerate with them. Those within 0.3 eV can differ, since a flatter band nearby can outweigh that state.", "The rest of the states lies in shells that aren't named, such as most elements' outer s, or in no orbital, as between the atoms. Most metals' empty p shells aren't projected on, so their neighbours' counts and shares take in part of that weight.", "These states are calculated without spin–orbit coupling, which would split In 5p.", "The remaining notes are on the crystal's structure and ground state.", "In our tests on five chlorides and bromides, the gap in r²SCAN with a U was up to 1.5 eV too narrow.", "r²SCAN+U+rVV10 can choose the wrong magnetic order, or give one to a crystal that really has none."], "caution": "The crystal's structure or ground state is in some doubt; see the notes after the results.", "values": {"filled_shells": {"In 5s": {"electrons_per_atom": 1.8, "centre_eV": -2.93, "lower_mark_eV": -5.8, "upper_mark_eV": -0.6}, "In 5p": {"electrons_per_atom": 0.9, "centre_eV": null, "lower_mark_eV": null, "upper_mark_eV": -1.7}, "Cr 3d": {"electrons_per_atom": 4.6, "centre_eV": -2.08, "lower_mark_eV": -4.8, "upper_mark_eV": -0.2}, "Cl 3p": {"electrons_per_atom": 5.4, "centre_eV": -3.79, "lower_mark_eV": -5.4, "upper_mark_eV": -2.2}}, "shares_within_0.3_eV_of_the_valence_band_top_percent": {"Cr 3d": 64, "Cl 3p": 29, "In 5s": 3, "In 5p": 1, "the rest": 3}, "shares_within_0.3_eV_of_the_conduction_band_bottom_percent": {"Cr 3d": 68, "Cl 3p": 21, "In 5p": 4, "the rest": 6}, "shares_of_the_highest_filled_state_percent": {"Cr 3d": 60, "Cl 3p": 30, "In 5s": 6, "In 5p": 1, "the rest": 3}, "shares_of_the_lowest_empty_state_percent": {"Cr 3d": 57, "In 5p": 21, "Cl 3p": 11, "the rest": 10}}, "structure": {"cell": {"a": 8.236, "c": 8.715}, "sites": [["In", "8g", 0.1442, 0.6442, 0.25], ["Cr", "2a", 0, 0, 0], ["Cl", "4e", 0, 0, 0.2734], ["Cl", "8h", 0.1492, 0.2806, 0]], "relaxed_in": "r²SCAN+U+rVV10 (U = 1 eV on Cr)", "starting_structure": "a calculated one from the Alexandria database"}, "ground_state": {"method": "r²SCAN+U+rVV10", "program": "our DFT code", "energy_above_hull_meV_per_atom": 17, "magnetic_order": "antiferromagnetic"}, "notes_on_the_results": {"notes": ["Part of In 5p lies far down, among the s bands, which pull its lower mark down to −16.0 eV, and can pull its centre too, which comes out at −5.67 eV, so neither is given as a value.", "The remaining notes are on the crystal's structure and ground state.", "The spins lie 7.3 Å or more apart and hardly couple, so they would be paramagnetic at all but the lowest temperatures.", "The electrons with a U may settle in several states, and this is the lowest that a search found in this cell."]}, "run_times": {"this_property": ["Our DFT code, r²SCAN+U+rVV10 single point with density of states (22 atoms, 3×3×3 k-mesh, 7×7×7 k-mesh for the density of states, spin-polarised): 1.9 min on 16 vCPUs (Intel Xeon)."]}}